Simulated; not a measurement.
{"formula": "LaAg3Zn2", "space_group": "Cmcm", "property": "orbital make-up of the electronic states", "method": {"name": "r²SCAN, with Löwdin's projections of the states", "program": "our DFT code", "known_error": "In our tests on 61 crystals, our DFT code and VASP agreed within 0.05 eV on a centre and 1 point on a share nine times in ten, but another choice of orbitals often changes a share by 10 to 60% of itself, and typically moves a centre by 0.1 eV, or by 0.3 for an early metal's d and 0.7 for a metal's p."}, "notes": ["Our DFT code projects the states on free atoms' orbitals, made orthogonal by Löwdin's method, and our own script averages over energy, so counts and shares are approximate.", "A shell's centre is the mean energy of the middle 80% of its filled states, over all its element's atoms, and its marks are the means around their 10% and 90% points. Its count includes its share of the bonds, so a formally empty shell has one too.", "In our tests against measurement (in arXiv:1505.05245 and arXiv:2007.11150), r²SCAN put the d states of Zn and Cd 1.6 to 3.2 eV too high.", "Energies are from the Fermi level, and states are counted down to −12 eV, or −17 for La 5d and Zn 3d. A shell may have gaps between its marks, so its centre is a mean and needn't be a level. Weight in a distant band can pull a mark far out, and the centre too.", "Densities of states are of both spins, and are converged to about 5%, except beside narrow peaks and in dips. Those at the Fermi level are averaged over about 0.1 eV, so beside a steep edge they take in its tail.", "The d shell of La is wide enough to take in part of the neighbours' states, so its weight in the filled states and at the Fermi level can be too high.", "The f shell of La is empty in the free atom, so its count is mixed in from other states, and its weight in the filled states and at the Fermi level depends much on the projection."], "caution": "Some of these results are doubtful; see the notes after them.", "structure": {"cell": {"a": 10.154, "b": 8.939, "c": 5.331}, "sites": [["La", "4c", 0, 0.1777, 0.25], ["Ag", "4c", 0, 0.5472, 0.25], ["Ag", "8g", 0.1807, 0.7741, 0.25], ["Zn", "8e", 0.2726, 0, 0]], "relaxed_in": "r²SCAN", "starting_structure": "a calculated one from the Alexandria database"}, "values": {"filled_shells": {"La 5d": {"electrons_per_atom": 2.4, "centre_eV": -2.08, "lower_mark_eV": -5.9, "upper_mark_eV": -0.2}, "La 4f": {"electrons_per_atom": 0.2, "centre_eV": -1.78, "lower_mark_eV": -5.6, "upper_mark_eV": -0.2}, "Ag 4d": {"electrons_per_atom": 9.8, "centre_eV": -5.21, "lower_mark_eV": -6.4, "upper_mark_eV": -4.3}, "Zn 3d": {"electrons_per_atom": 10.0, "centre_eV": -7.57, "lower_mark_eV": -7.9, "upper_mark_eV": -6.8}}, "states_at_the_fermi_level_per_eV_per_atom": 0.37, "mean_states_per_eV_per_atom_in_ranges_from_the_fermi_level": {"−1.5 to 0 eV": 0.39, "−0.3 to 0 eV": 0.43, "0 to 0.3 eV": 0.53, "0 to 1.5 eV": 0.61}, "shares_at_the_fermi_level_percent": {"La 5d": 43, "La 4f": 5, "Ag 4d": 4, "the rest": 47}, "states_at_the_fermi_level_per_eV_per_atom_of_its_element": {"La 5d": 0.95, "La 4f": 0.11, "Ag 4d": 0.032, "Zn 3d": 0.005}}, "ground_state": {"method": "r²SCAN", "program": "our DFT code", "energy_above_hull_meV_per_atom": 37, "magnetic_order": "none"}, "notes_on_the_results": {"notes": ["Within 1.5 eV of the Fermi level the density of states, per eV and atom and averaged over about 0.1 eV, is highest (2.85) at the upper end of that range. Within 1.5 eV of the Fermi level it is lowest (0.28) at −1.00 eV.", "The rest of the states lies in shells that aren't named, such as most elements' outer s, or in no orbital, as between the atoms. At the Fermi level it is so large that the named shells are a poor description. Most metals' empty p shells aren't projected on, so their neighbours' counts and shares take in part of that weight."]}, "run_times": {"this_property": ["Our DFT code, r²SCAN single point with density of states (12 atoms, 252 k-points, 1,300-point k-mesh for the density of states): 78 s on 16 vCPUs (Intel Xeon)."]}}